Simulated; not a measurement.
{"formula": "RbNaPH", "space_group": "P3m1", "property": "band gap", "method": {"name": "HSE06, without phonons or spin–orbit coupling, but for the values that name the coupling", "program": "our DFT code", "known_error": "In our tests on 150 semiconductors to which it gave 1 to 4 eV, HSE06 missed the measured gap by 0.3 eV on average, and was up to about 1 eV too narrow in ionic ones."}, "structure": {"cell": {"a": 5.013, "c": 4.475}, "sites": [["Rb", "1a", 0, 0, 0], ["Na", "1b", "1/3", "2/3", 0.4917], ["P", "1c", "2/3", "1/3", 0.4973], ["H", "1c", "2/3", "1/3", 0.8197]], "relaxed_in": "r²SCAN+rVV10", "starting_structure": "a calculated one from the Alexandria database"}, "values": {"band_gap_eV": 1.9, "gap_type": "indirect", "valence_top_at": "A", "conduction_bottom_at": "Γ", "least_direct_gap_eV": 2.16, "least_direct_gap_at": "Γ", "band_gap_with_spin_orbit_eV": 1.89}, "ground_state": {"method": "r²SCAN+rVV10", "program": "our DFT code", "energy_above_hull_meV_per_atom": 6, "band_gap_eV": 1.49, "magnetic_order": "none"}, "repeats": [{"of": "relaxation and ground state", "report": ["VASP relaxed RbNaPH again in r²SCAN+rVV10, from our DFT code's structure but with its own starting spins, with VASP's own PAW files and energies of the elements. Our DFT code's values are in brackets.", "It has space group P3m1, with a = 5.010 Å (5.013 Å), c = 4.480 Å (4.475 Å), and no atom shifted by more than 0.005 Å within the cell.", "Formation energy: −0.433 eV per atom (−0.432).", "Volume: 24.35 Å³ per atom (24.35).", "Gap in HSE06: 1.88 eV (1.90).", "Gap in r²SCAN+rVV10: 1.49 eV (1.49).", "For the gap, VASP ran HSE06 on a coarse k-mesh. Its gap is corrected by the change in our DFT code's from that mesh to the ground state's, which is −0.01 eV."], "run_times": {"this_calculation": ["The learned potential PET-OMat, finite-difference Hessian to precondition DFT's relaxation (4 atoms): 10 s on 4 vCPUs (Intel Xeon).", "Our DFT code, HSE06 single point with band energies (4 atoms, 36 k-points, bands at 2 k-points): 5 s on 16 vCPUs (AMD EPYC)."]}}, {"of": "a study of the band edges with spin–orbit coupling", "report": ["VASP calculated the crystal again in r²SCAN with spin–orbit coupling, self-consistently and with no atom moved. VASP's levels were taken at the k-points of our DFT code's edges. The bands without the coupling are our DFT code's, and so is the finding of which levels have opposed spins.", "Band gap with the coupling: 1.55 eV, indirect, from A to Γ.", "Without the coupling, neither edge is a threefold level that lies clear of the other bands, so no split-off energy is given.", "Spins at the valence edge: the band's two branches lie within 1 meV of each other. Near A they have no splitting that is linear in k, or one with a coefficient under 0.05 eV Å. The fit gives about 0.012, which is too small for this tool to resolve.", "Spins at the conduction edge: the band's two branches lie within 1 meV of each other. Near Γ they have no splitting that is linear in k, or one with a coefficient under 0.05 eV Å. The fit gives about 0.011, which is too small for this tool to resolve."]}], "notes_on_the_results": {"notes": ["The gap with spin–orbit coupling is HSE06's, less the 0.01 eV that the coupling takes from the gap in r²SCAN on this structure."]}, "run_times": {"this_property": ["Our DFT code, HSE06 single point with band energies (4 atoms, 162 k-points, bands at 2 k-points): 11 s on 16 vCPUs (Intel Xeon).", "Our DFT code, r²SCAN single point, 2 runs (4 atoms): 4 s (5×5×5 k-mesh) and 5 s (486 k-points) on 4 vCPUs (AMD EPYC).", "Our DFT code, r²SCAN single point with band energies, 3 runs (4 atoms, 5×5×5 k-mesh): from 3 s (bands at 17 k-points) to 6 s (bands at 93 k-points) on 4 vCPUs (AMD EPYC), summing to 12 s.", "Our DFT code, r²SCAN+SOC single point with band energies (4 atoms, 5×5×5 k-mesh, with a search for the band edges over many further k-points): 5 s on 16 vCPUs (Intel Xeon).", "Together these used 5.7 vCPU-minutes.", "Of these, the runs added for a study of the band edges with spin–orbit coupling (methods run: r²SCAN, r²SCAN+SOC) used 2.7 vCPU-minutes.", "A calculation may also rest on runs that weren't added for it."]}}